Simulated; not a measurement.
{"formula": "Ag2ZrF6", "space_group": "P4_2/mnm", "property": "infrared spectrum", "method": {"name": "r²SCAN, from the harmonic vibrations at Γ and the Born charges", "program": "dft", "known_error": "In our tests of r²SCAN on 200 measured infrared and Raman lines of 41 crystals, half of the frequencies were within 1.6% and nine in ten within 7%, soft ones worst, but no intensity was compared with a measurement."}, "notes": ["By symmetry, the optical modes are 4A1g + 2B1g + 4B2g + 6Eg, seen in Raman spectra alone; 4A2u + 8Eu, seen in infrared spectra alone; and A1u + 2A2g + 5B1u + B2u, seen in neither.", "Only a few kinds of bond are examined in naming a mode's motion, so it may also stretch others.", "The lines are at their harmonic, transverse frequencies, and a negative one is imaginary. Stability away from Γ wasn't calculated. Intensities are areas, averaged over directions and for a mole of the formula as it's written. A relative one has the largest as 100, and is null where symmetry forbids the line. Brackets give the direction of the field that is absorbed. Only the main shares of the kinetic energy are given.", "The remaining notes are on the crystal's structure and ground state.", "r²SCAN puts Cu's and Ag's filled d levels too high, so such a compound's gap is typically 1 to 2 eV too narrow, and can close."], "caution": "Some of these results are doubtful; see the notes after them.", "values": {"infrared_active_lines": 12, "strongest_line_cm-1": 457, "its_intensity_km_per_mol": 1460, "total_intensity_km_per_mol": 2705, "highest_polar_longitudinal_frequency_cm-1": 563, "lines": [{"frequency_cm-1": -26, "symmetry": "B1g", "relative_intensity": null, "raman_active": true, "kinetic_energy": "F 100%", "motion": "turns ZrF₆ groups"}, {"frequency_cm-1": -12, "symmetry": "A2g", "relative_intensity": null, "raman_active": false, "kinetic_energy": "F 100%", "motion": "turns ZrF₆ groups"}, {"frequency_cm-1": 24, "symmetry": "Eu (⊥ c)", "relative_intensity": 0, "raman_active": false, "kinetic_energy": "Ag 45%, Zr 28%, F 26%"}, {"frequency_cm-1": 26, "symmetry": "Eg", "relative_intensity": null, "raman_active": true, "kinetic_energy": "Ag 83%, F 17%"}, {"frequency_cm-1": 56, "symmetry": "B1u", "relative_intensity": null, "raman_active": false, "kinetic_energy": "Ag 81%"}, {"frequency_cm-1": 64, "symmetry": "Eg", "relative_intensity": null, "raman_active": true, "kinetic_energy": "Ag 57%, F 43%"}, {"frequency_cm-1": 75, "symmetry": "Eu (⊥ c)", "relative_intensity": 7, "raman_active": false, "kinetic_energy": "F 48%, Ag 44%"}, {"frequency_cm-1": 93, "symmetry": "Eu (⊥ c)", "relative_intensity": 2, "raman_active": false, "kinetic_energy": "F 75%, Ag 23%", "motion": "bends ZrF₆ groups"}, {"frequency_cm-1": 95, "symmetry": "A1g", "relative_intensity": null, "raman_active": true, "kinetic_energy": "Ag 99%"}, {"frequency_cm-1": 105, "symmetry": "A1u", "relative_intensity": null, "raman_active": false, "kinetic_energy": "F 100%", "motion": "bends ZrF₆ groups"}, {"frequency_cm-1": 106, "symmetry": "B2g", "relative_intensity": null, "raman_active": true, "kinetic_energy": "Ag 97%"}, {"frequency_cm-1": 107, "symmetry": "Eg", "relative_intensity": null, "raman_active": true, "kinetic_energy": "F 67%, Ag 33%", "motion": "turns ZrF₆ groups"}, {"frequency_cm-1": 114, "symmetry": "B2u", "relative_intensity": null, "raman_active": false, "kinetic_energy": "F 100%", "motion": "bends ZrF₆ groups"}, {"frequency_cm-1": 114, "symmetry": "B1u", "relative_intensity": null, "raman_active": false, "kinetic_energy": "Zr 48%, F 42%", "motion": "shifts ZrF₆ groups"}, {"frequency_cm-1": 123, "symmetry": "A2u (∥ c)", "relative_intensity": 7, "raman_active": false, "kinetic_energy": "Ag 47%, F 31%, Zr 22%"}, {"frequency_cm-1": 156, "symmetry": "Eg", "relative_intensity": null, "raman_active": true, "kinetic_energy": "F 74%, Ag 26%", "motion": "turns ZrF₆ groups"}, {"frequency_cm-1": 163, "symmetry": "Eu (⊥ c)", "relative_intensity": 3, "raman_active": false, "kinetic_energy": "F 45%, Zr 43%", "motion": "bends ZrF₆ groups"}, {"frequency_cm-1": 173, "symmetry": "Eu (⊥ c)", "relative_intensity": 9, "raman_active": false, "kinetic_energy": "F 76%, Ag 18%", "motion": "bends ZrF₆ groups"}, {"frequency_cm-1": 188, "symmetry": "Eu (⊥ c)", "relative_intensity": 0, "raman_active": false, "kinetic_energy": "F 56%, Zr 38%", "motion": "bends ZrF₆ groups"}, {"frequency_cm-1": 196, "symmetry": "B1u", "relative_intensity": null, "raman_active": false, "kinetic_energy": "F 88%", "motion": "bends ZrF₆ groups"}, {"frequency_cm-1": 208, "symmetry": "B1g", "relative_intensity": null, "raman_active": true, "kinetic_energy": "F 100%", "motion": "bends ZrF₆ groups"}, {"frequency_cm-1": 208, "symmetry": "A2u (∥ c)", "relative_intensity": 6, "raman_active": false, "kinetic_energy": "F 90%", "motion": "bends ZrF₆ groups"}, {"frequency_cm-1": 212, "symmetry": "A2g", "relative_intensity": null, "raman_active": false, "kinetic_energy": "F 100%", "motion": "bends ZrF₆ groups"}, {"frequency_cm-1": 221, "symmetry": "Eg", "relative_intensity": null, "raman_active": true, "kinetic_energy": "F 99%", "motion": "bends ZrF₆ groups"}, {"frequency_cm-1": 236, "symmetry": "B1u", "relative_intensity": null, "raman_active": false, "kinetic_energy": "F 89%", "motion": "bends ZrF₆ groups"}, {"frequency_cm-1": 237, "symmetry": "A1g", "relative_intensity": null, "raman_active": true, "kinetic_energy": "F 99%", "motion": "bends ZrF₆ groups"}, {"frequency_cm-1": 241, "symmetry": "A2u (∥ c)", "relative_intensity": 9, "raman_active": false, "kinetic_energy": "F 80%, Zr 19%", "motion": "bends ZrF₆ groups"}, {"frequency_cm-1": 285, "symmetry": "B2g", "relative_intensity": null, "raman_active": true, "kinetic_energy": "F 97%", "motion": "bends ZrF₆ groups"}, {"frequency_cm-1": 447, "symmetry": "A1g", "relative_intensity": null, "raman_active": true, "kinetic_energy": "F 100%", "motion": "stretches Zr–F antisymmetrically"}, {"frequency_cm-1": 449, "symmetry": "B2g", "relative_intensity": null, "raman_active": true, "kinetic_energy": "F 100%", "motion": "stretches Zr–F antisymmetrically"}, {"frequency_cm-1": 453, "symmetry": "Eg", "relative_intensity": null, "raman_active": true, "kinetic_energy": "F 100%", "motion": "stretches Zr–F antisymmetrically"}, {"frequency_cm-1": 457, "symmetry": "Eu (⊥ c)", "relative_intensity": 100, "raman_active": false, "kinetic_energy": "F 73%, Zr 27%", "motion": "stretches Zr–F antisymmetrically"}, {"frequency_cm-1": 462, "symmetry": "A2u (∥ c)", "relative_intensity": 41, "raman_active": false, "kinetic_energy": "F 72%, Zr 28%", "motion": "stretches Zr–F antisymmetrically"}, {"frequency_cm-1": 465, "symmetry": "Eu (⊥ c)", "relative_intensity": 0, "raman_active": false, "kinetic_energy": "F 73%, Zr 27%", "motion": "stretches Zr–F antisymmetrically"}, {"frequency_cm-1": 554, "symmetry": "B1u", "relative_intensity": null, "raman_active": false, "kinetic_energy": "F 68%, Zr 32%", "motion": "stretches Zr–F antisymmetrically"}, {"frequency_cm-1": 576, "symmetry": "A1g", "relative_intensity": null, "raman_active": true, "kinetic_energy": "F 100%", "motion": "stretches Zr–F symmetrically"}, {"frequency_cm-1": 577, "symmetry": "B2g", "relative_intensity": null, "raman_active": true, "kinetic_energy": "F 100%", "motion": "stretches Zr–F symmetrically"}]}, "structure": {"cell": {"a": 5.303, "c": 10.72}, "sites": [["Ag", "4e", 0, 0, 0.337], ["Zr", "2a", 0, 0, 0], ["F", "4f", 0.2686, 0.2686, 0], ["F", "8j", 0.3159, 0.3159, 0.3622]], "relaxed_in": "r²SCAN", "starting_structure": "a calculated one from the Alexandria database"}, "ground_state": {"method": "r²SCAN", "program": "dft", "energy_above_hull_meV_per_atom": 53, "magnetic_order": "none"}, "notes_on_the_results": {"notes": ["The Born charges, as means over directions and each element's atoms, are 1.38 for Ag, 4.79 for Zr and −1.26 for F. A line's dipole needn't follow from the mean Born charges, since their principal values run from −2.29 to −0.62 for F.", "The lowest vibration at Γ, at 26i cm⁻¹, is too near zero to tell whether the crystal would distort.", "The remaining notes are on the crystal's structure and ground state.", "The crystal lies 53 meV per atom above another structure of this formula, one built by analogy with a form of K₂ZrF₆, in space group C2/c."]}, "run_times": {"this_property": ["r²SCAN DFPT Γ-point phonons, permittivity and Born charges with their ground state (18 atoms, 75 k-points, further k-points of its own for the field's response): 63 s on 16 vCPUs (Intel Xeon)."]}}